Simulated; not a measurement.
{"formula": "RbLiSeF6", "space_group": "P312", "property": "Bader charges", "method": {"name": "r²SCAN, with Bader's analysis of the density", "program": "our DFT code", "known_error": "In our tests on over 100 crystals, our DFT code's and VASP's mean charges of an element differed by 0.01 e in the median, and by about 0.3 e at most, in perchlorates, where our DFT code's match a calculation with all the electrons."}, "notes": ["A Bader charge is not an oxidation state: in a salt it's usually smaller, and in an alloy it also counts how the atoms share the space.", "Our own script averages the atoms' charges, and gives any maximum of the density on a bond between two like atoms of a non-metal or metalloid to those atoms.", "The remaining notes are on the crystal's structure and ground state.", "The gap of a halide in r²SCAN is typically 25 to 35% too narrow, by our tests."], "values": {"mean_charges_e": {"Rb": 0.94, "Li": 0.92, "Se": 2.33, "F": -0.7}, "mean_basin_volumes_Å3": {"Rb": 27.0, "Li": 3.0, "Se": 9.6, "F": 16.3}}, "structure": {"cell": {"a": 5.294, "c": 6.139}, "sites": [["Rb", "1a", 0, 0, 0], ["Li", "1d", "1/3", "2/3", 0.5], ["Se", "1f", "2/3", "1/3", 0.5], ["F", "6l", 0.3843, 0.013, 0.6799]], "relaxed_in": "r²SCAN", "starting_structure": "a calculated one from the Alexandria database"}, "ground_state": {"method": "r²SCAN", "program": "our DFT code", "energy_above_hull_meV_per_atom": 100, "magnetic_order": "none"}, "notes_on_the_results": {"notes": ["The basins leave out 8% of the cell, where the density is under 0.001 electrons per bohr³."]}, "run_times": {"this_property": ["Our DFT code, r²SCAN single point with Bader charges (9 atoms, 294 k-points): 14 s on 4 vCPUs (Intel Xeon)."]}}